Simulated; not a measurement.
{"subject": "A step of wet etching: the Si–O bond of Si(OH)₂–O in the ring Si(OH)₂O(Si(OH)₂O)₂, attacked in water by F⁻, with 3 further water molecules", "context": "The cluster is a free molecule that stands for one site of strained SiO₂, with no lattice to hold it. The etchant is met in ammonium fluoride and buffered HF. Clusters and etchants are crossed systematically, so this needn't be a workable etch, and one step's rate isn't a film's etch rate.", "cluster_smiles": "O[Si]1(O)O[Si](O)(O)[O:2][Si:1](O)(O)O1", "etchant_smiles": "[F-:3]", "numbered_atoms": "1 is the centre, 2 leaves it, and 3 or an atom like it attacks. Protons on N, O, S and halogens are free to move, so the names are of the starting forms.", "total_charge": -1, "method": {"search": "A learned potential (OrbMol-v2), with a correction for the solvent that we fitted to DFT, searched at random for the complexes, intermediates and saddles, with protons passing directly or by way of the other molecules. It kept only paths on which the named etchant breaks the named bond, though a water may bind the centre too, and which leave the cluster's other bonds whole. So an attack by another of the molecules, on another bond or on a capping group may be faster. Most of that search ran on a quicker network that we taught to copy the potential, which then refined the lowest. All structures are closed shells, so no path by way of radicals, or of the solid's own electrons and holes, was searched.", "structures_and_vibrations": "B3LYP-D4 in PySCF, in a C-PCM continuum of water with SMD's radii (but at least 2 Å for metals), then converged the lowest candidates, followed each saddle downhill to both its ends by relaxations in short steps, and gave the vibrations, by differences of its forces. Its basis is def2-SVP on H to F, and def2-TZVP on heavier atoms without the main groups' f functions, with diffuse functions on N, chalcogens and halogens. Every structure, vibration and energy here is from DFT or beyond. ", "energies": "Final energies are single points by PySCF, in the def2-TZVPD basis with density fitting, in SMD's continuum of water at 25 °C, with SMD18's radii for Br and I and at least 2 Å for each metal. Elements past Kr have def2's scalar-relativistic core potentials, and there is no other relativity, no spin–orbit coupling and no counterpoise correction. The second continuum is C-PCM, with 1.2 times the van der Waals radii (1.32 Å for H, and at least 2.4 Å for metals) and no surface tensions. The values in a vacuum are on the same structures. There most ions with two or more negative charges don't bind their last electrons, which only the basis holds in. CCSD(T) is a composite estimate of its basis limit in a vacuum, with ωB97M-V's solvation energy added: Hartree–Fock in quadruple zeta, MP2's correlation extrapolated from triple and quadruple zeta (both by PySCF), and Psi4's DLPNO-CCSD(T) less its local MP2 in triple zeta, with its normal cut-offs, but for a tight one on pairs and looser ones on triples. The bases are jun-cc-pV(n+d)Z for H, B to F and Al to Cl, cc-pwCVnZ for the d block, and aug-cc-pwCVnZ less its highest diffuse shell for the heavier p block, with core potentials from Cu on. The d block's outer cores and the heavier p block's d shells are correlated, and other cores are frozen. On 14 small reactions of ours, the local approximation was 0.014 eV (0.6% of their mean size) from canonical CCSD(T) on average, and at most 0.04 eV (3%), and bound every complex a little too weakly.", "charges_and_bond_orders": "Charges, Wiberg's bond orders (both in intrinsic atomic orbitals) and frontier levels are ωB97M-V's in SMD. Atoms are numbered by their lines in that point's own structure, and angles are in degrees.", "free_energies": "A free energy adds to each method's energy the zero-point and thermal terms of a rigid rotor and harmonic oscillator, with Grimme's free-rotor entropy for soft modes, at 1 mol/L. Each state is the lowest arrangement that was found for it, with no symmetry number or entropy of conformers, so values are for one bond. Changes of conformer and of hydrogen bonds, the moves of protons away from an intermediate's centre or within the reactants' and products' complexes, and a metal's uptake of water are all taken to be fast.", "barriers_and_rates": "The barrier is the largest rise in free energy along the path, from the separate reactants, their complex, or any intermediate that is reached before that rise's top. B3LYP-D4, with estimated thermal terms, judges which minima off the path are so reached. But where such a minimum seemed deep enough to raise the barrier, and its way in lay within about 30 kJ/mol of that top, ωB97M-V at 25 °C settles it for all methods. Every method's barrier is along the path that is lowest by ωB97M-V, which needn't be its own lowest. Rates are Eyring's, with no tunnelling or recrossing. The continuum is that of pure water at 25 °C at every temperature, which is a rough stand-in for a hot or concentrated bath, and its own entropy is counted in the energy. Bringing molecules together costs a gas's entropy here, so a barrier from the separate reactants probably grows too fast with temperature, by roughly 15 kJ/mol in 100 K, and these rates give no reliable activation energy."}, "known_errors": "These calculations missed their check against measurements, in every method. On 31 measured rates of molecules in water, ωB97M-V's barriers are 13 kJ/mol (17%) off on average, which is over a hundredfold in rate. It orders 49 of 53 clearly different pairs of molecules' rates rightly, but its differences are about as far off as the measured ones are large. Against 19 etch rates of Si, Ge and their compounds, each taken as one site's barrier, it's 27 kJ/mol (30%) off, and orders only 16 of 21 clear pairs rightly, so it doesn't predict selectivities. Its 22 activation energies are 30 kJ/mol (51%) too low on average. No molecule tested an oxidation, fluoride's attack on Si, or any bond of Si or Ge but Si–O, and nothing tested HfO₂, ZrO₂, a low-k film or any III–V compound but AlN. For Si–O bonds, ωB97M-V's barriers are 13 kJ/mol (19%) too high on average for four methylsiloxanes with H₃O⁺ and OH⁻, but 30 (30%) too low against six etch rates of silica. In our own tests, three new searches in place of the one, with an earlier and less thorough way of following them up, moved 102 barriers by 4 kJ/mol (6%) on average, 13 of them by over 10, and by at most 26. Converging and vibrating the structures again in a triple-zeta basis on every atom moved 21 smaller cases' barriers by 1.2 kJ/mol (1.4%) on average, and by at most 4. The forces leave out the grid's response. Adding it, on a finer grid, moved 34 structures' free energies by 0.3 kJ/mol on average (0.4% of a typical barrier), and by at most 3.", "separate_reactants": {"about": "The zero of every level is the cluster alone at 1 mol/L, and the etchant together with its waters at 1 mol/L, each in the continuum.", "cluster": {"centre": "Si9", "centre's_charge": 1.97, "centre's_neighbours": [{"atoms": "Si9–O8", "group": "O(Si), which leaves", "length_ang": 1.641, "bond_order": 0.7, "charge": -1.02, "hydrogen_bonds_accepted": 0}, {"atoms": "Si9–O10", "group": "OH", "length_ang": 1.623, "bond_order": 0.78, "charge": -0.9, "hydrogen_bonds_accepted": 0, "angle_from_the_leaving_atom": 112}, {"atoms": "Si9–O11", "group": "OH", "length_ang": 1.623, "bond_order": 0.77, "charge": -0.9, "hydrogen_bonds_accepted": 0, "angle_from_the_leaving_atom": 112}, {"atoms": "Si9–O12", "group": "O(Si)", "length_ang": 1.641, "bond_order": 0.7, "charge": -1.03, "hydrogen_bonds_accepted": 0, "angle_from_the_leaving_atom": 105}], "highest_filled_eV": -11.566, "lowest_empty_eV": 0.391}, "etchant_with_its_waters": {"molecules": "F⁻ + 3 H₂O", "highest_filled_eV": -11.043, "imaginary_modes_counted_as_real_per_cm": ["44i"]}}, "mechanism": "associative: the centre takes a new group, and the bond breaks afterwards", "lowest_path_found": [{"point": "the reactants' complex", "molecules": "Si₃H₆O₉ + F⁻ + 3 H₂O", "free_energy_at_25_C_kJ_per_mol": {"ωB97M-V": -12.2, "PBE0-D3(BJ)": -20.3, "r²SCAN-D4": -23.9, "LC-ωPBE-D3(BJ)": -8.3, "ωB97M-V in C-PCM": -20.1}, "energy_without_thermal_terms_by_ωB97M-V_kJ_per_mol": -96.2, "centre": "Si9", "centre's_charge": 1.94, "centre's_neighbours": [{"atoms": "Si9–O8", "group": "O(Si), which leaves", "length_ang": 1.646, "bond_order": 0.69, "charge": -1.03, "hydrogen_bonds_accepted": 0}, {"atoms": "Si9–O10", "group": "OH", "length_ang": 1.613, "bond_order": 0.81, "charge": -0.94, "hydrogen_bonds_accepted": 0, "angle_from_the_leaving_atom": 112}, {"atoms": "Si9–O11", "group": "OH", "length_ang": 1.628, "bond_order": 0.77, "charge": -0.93, "hydrogen_bonds_accepted": 0, "angle_from_the_leaving_atom": 110}, {"atoms": "Si9–O12", "group": "O(Si)", "length_ang": 1.646, "bond_order": 0.69, "charge": -1.03, "hydrogen_bonds_accepted": 0, "angle_from_the_leaving_atom": 105}]}, {"point": "saddle 1", "what": "Between the two ends of its descents, Si9–F13 forms.", "unstable_mode_per_cm": "170i", "that_mode_mostly_changes": ["Si9–F13"], "free_energy_at_25_C_kJ_per_mol": {"ωB97M-V": 25.3, "PBE0-D3(BJ)": 30.7, "r²SCAN-D4": 19.5, "LC-ωPBE-D3(BJ)": 37.5, "ωB97M-V in C-PCM": 16.2}, "energy_without_thermal_terms_by_ωB97M-V_kJ_per_mol": -69.6, "centre": "Si9", "centre's_charge": 1.91, "centre's_neighbours": [{"atoms": "Si9–O8", "group": "O(Si), which leaves", "length_ang": 1.655, "bond_order": 0.67, "charge": -1.03, "hydrogen_bonds_accepted": 0}, {"atoms": "Si9–O10", "group": "OH", "length_ang": 1.644, "bond_order": 0.77, "charge": -0.9, "hydrogen_bonds_accepted": 0, "angle_from_the_leaving_atom": 120}, {"atoms": "Si9–O11", "group": "OH", "length_ang": 1.703, "bond_order": 0.62, "charge": -0.9, "hydrogen_bonds_accepted": 1, "angle_from_the_leaving_atom": 100}, {"atoms": "Si9–O12", "group": "O(Si)", "length_ang": 1.651, "bond_order": 0.68, "charge": -1.02, "hydrogen_bonds_accepted": 0, "angle_from_the_leaving_atom": 111}, {"atoms": "Si9–F13", "group": "F", "length_ang": 2.127, "bond_order": 0.25, "charge": -0.64, "hydrogen_bonds_accepted": 2, "angle_from_the_leaving_atom": 84}]}, {"point": "intermediate 1", "what": "an adduct", "molecules": "Si₃H₆O₉F⁻ + 3 H₂O", "free_energy_at_25_C_kJ_per_mol": {"ωB97M-V": 1.7, "PBE0-D3(BJ)": 5.1, "r²SCAN-D4": -2.2, "LC-ωPBE-D3(BJ)": 10.9, "ωB97M-V in C-PCM": -5.1}, "energy_without_thermal_terms_by_ωB97M-V_kJ_per_mol": -94.2, "centre": "Si9", "centre's_charge": 1.91, "centre's_neighbours": [{"atoms": "Si9–O8", "group": "O(Si), which leaves", "length_ang": 1.674, "bond_order": 0.65, "charge": -1.03, "hydrogen_bonds_accepted": 0}, {"atoms": "Si9–O10", "group": "OH", "length_ang": 1.693, "bond_order": 0.67, "charge": -0.89, "hydrogen_bonds_accepted": 1, "angle_from_the_leaving_atom": 116}, {"atoms": "Si9–O11", "group": "OH", "length_ang": 1.695, "bond_order": 0.67, "charge": -0.88, "hydrogen_bonds_accepted": 1, "angle_from_the_leaving_atom": 117}, {"atoms": "Si9–O12", "group": "O(Si)", "length_ang": 1.743, "bond_order": 0.54, "charge": -1.05, "hydrogen_bonds_accepted": 0, "angle_from_the_leaving_atom": 96}, {"atoms": "Si9–F13", "group": "F", "length_ang": 1.745, "bond_order": 0.48, "charge": -0.66, "hydrogen_bonds_accepted": 0, "angle_from_the_leaving_atom": 90}]}, {"point": "saddle 2", "what": "Between the two ends of its descents, Si9–O8 breaks.", "unstable_mode_per_cm": "194i", "that_mode_mostly_changes": ["O8–Si9"], "free_energy_at_25_C_kJ_per_mol": {"ωB97M-V": 38.1, "PBE0-D3(BJ)": 39.4, "r²SCAN-D4": 29.3, "LC-ωPBE-D3(BJ)": 51.6, "ωB97M-V in C-PCM": 28.5}, "energy_without_thermal_terms_by_ωB97M-V_kJ_per_mol": -54.3, "centre": "Si9", "centre's_charge": 1.95, "centre's_neighbours": [{"atoms": "Si9–O8", "group": "O(Si), which leaves", "length_ang": 2.298, "bond_order": 0.22, "charge": -1.06, "hydrogen_bonds_accepted": 1}, {"atoms": "Si9–O10", "group": "OH", "length_ang": 1.645, "bond_order": 0.74, "charge": -0.91, "hydrogen_bonds_accepted": 1, "angle_from_the_leaving_atom": 85}, {"atoms": "Si9–O11", "group": "OH", "length_ang": 1.646, "bond_order": 0.75, "charge": -0.92, "hydrogen_bonds_accepted": 0, "angle_from_the_leaving_atom": 79}, {"atoms": "Si9–O12", "group": "O(Si)", "length_ang": 1.635, "bond_order": 0.7, "charge": -1.02, "hydrogen_bonds_accepted": 0, "angle_from_the_leaving_atom": 88}, {"atoms": "Si9–F13", "group": "F", "length_ang": 1.651, "bond_order": 0.55, "charge": -0.63, "hydrogen_bonds_accepted": 0, "angle_from_the_leaving_atom": 174}]}, {"point": "the products' complex", "molecules": "Si₃H₆O₉F⁻ + 3 H₂O", "free_energy_at_25_C_kJ_per_mol": {"ωB97M-V": 12.6, "PBE0-D3(BJ)": 4.8, "r²SCAN-D4": -2.9, "LC-ωPBE-D3(BJ)": 20.9, "ωB97M-V in C-PCM": 4.5}, "energy_without_thermal_terms_by_ωB97M-V_kJ_per_mol": -72.5, "centre": "Si9", "centre's_charge": 1.94, "centre's_neighbours": [{"atoms": "Si9–O8", "group": "OH(Si), which leaves", "length_ang": 3.432, "bond_order": 0, "charge": -0.93, "hydrogen_bonds_accepted": 1}, {"atoms": "Si9–O10", "group": "O", "length_ang": 1.583, "bond_order": 0.94, "charge": -1.08, "hydrogen_bonds_accepted": 2}, {"atoms": "Si9–O11", "group": "OH", "length_ang": 1.634, "bond_order": 0.76, "charge": -0.94, "hydrogen_bonds_accepted": 0}, {"atoms": "Si9–O12", "group": "O(Si)", "length_ang": 1.652, "bond_order": 0.67, "charge": -1.03, "hydrogen_bonds_accepted": 0}, {"atoms": "Si9–F13", "group": "F", "length_ang": 1.621, "bond_order": 0.6, "charge": -0.6, "hydrogen_bonds_accepted": 0}]}], "barrier": {"at_25_C_kJ_per_mol": {"ωB97M-V": 50.3, "PBE0-D3(BJ)": 59.7, "r²SCAN-D4": 53.3, "LC-ωPBE-D3(BJ)": 59.9, "ωB97M-V in C-PCM": 48.6}, "range_over_the_methods_kJ_per_mol": 11.3, "that_range_as_percent_of_ωB97M-V's_barrier": 22, "by_ωB97M-V_it_runs": "from the reactants' complex to saddle 2", "its_parts_by_ωB97M-V_kJ_per_mol": {"energy_in_a_vacuum": 0.9, "the_continuum": 40.9, "zero_point_energy": 3.9, "thermal_enthalpy": -2.8, "minus_T_times_entropy": 7.4}, "the_same_rise_by_the_structures'_B3LYP-D4_kJ_per_mol": 63.4}, "rates": [{"celsius": 25, "barrier_by_ωB97M-V_kJ_per_mol": 50.3, "log10_of_the_rate_per_second_with_1_mol_per_L_of_etchant": {"ωB97M-V": 4.0, "PBE0-D3(BJ)": 2.3, "r²SCAN-D4": 3.5, "LC-ωPBE-D3(BJ)": 2.3, "ωB97M-V in C-PCM": 4.3}, "log10_of_the_dilute_rate_constant_from_the_separate_reactants_by_ωB97M-V_L_per_mol_s": 6.1}, {"celsius": 80, "barrier_by_ωB97M-V_kJ_per_mol": 51.9, "log10_of_the_rate_per_second_with_1_mol_per_L_of_etchant": {"ωB97M-V": 5.2, "PBE0-D3(BJ)": 3.9, "r²SCAN-D4": 4.9, "LC-ωPBE-D3(BJ)": 3.2, "ωB97M-V in C-PCM": 5.5}}], "net_reaction": {"about": "That bond's reaction with the neutral reagent, between separate molecules in the continuum with no explicit water, each at 1 mol/L but for water, which is pure. Against eight measured equilibria, ωB97M-V's net reactions are 28 kJ/mol (109%) too favourable for the four in which HF replaces a borate's OH, and 6 (47%) off on average for the rest. Against the NBS tables (Wagman et al., J. Phys. Chem. Ref. Data 11, Suppl. 2, 1982), ωB97M-V in SMD hydrates a lone HF 14 kJ/mol (43%) too weakly, and a water 4 kJ/mol (16%) too strongly, which by itself makes the side with HF too high.", "smiles": "F + O[Si]1(O)O[Si](O)(O)O[Si](O)(O)O1 >> O[Si](O)(O)O[Si](O)(O)O[Si](O)(O)F", "free_energy_at_25_C_kJ_per_mol": {"ωB97M-V": -16.0, "PBE0-D3(BJ)": -17.2, "r²SCAN-D4": -23.5, "LC-ωPBE-D3(BJ)": -12.3, "CCSD(T)": -16.3, "ωB97M-V in C-PCM": -15.2}, "energy_without_thermal_terms_by_ωB97M-V_kJ_per_mol": -52.6}, "starts_in_the_search": 10764, "series": ["Rings of O and Si(OH)₂, in which what changes is the ring's size", "Si(OH)₂–O in the ring Si(OH)₂O(Si(OH)₂O)₂ with each etchant"], "structures_ang": {"the separate cluster": ["O -1.365 0.629 2.575", "Si -0.656 -0.377 1.513", "O -0.654 -1.864 2.163", "O 0.905 0.008 1.212", "Si 1.761 0.361 -0.142", "O 2.488 1.808 -0.048", "O 3.003 -0.659 -0.368", "O 0.673 0.294 -1.368", "Si -0.931 -0.030 -1.479", "O -1.759 1.186 -2.164", "O -1.233 -1.283 -2.465", "O -1.417 -0.318 0.061", "H -1.578 1.537 2.313", "H -1.453 -2.209 2.589", "H 1.957 2.606 0.093", "H 2.837 -1.610 -0.444", "H -1.753 2.063 -1.753", "H -0.822 -2.143 -2.287"], "the reactants' complex": ["O -2.480 -0.215 -1.428", "Si -1.881 0.396 -0.062", "O -3.145 1.125 0.668", "O -0.661 1.464 -0.336", "Si 0.961 1.447 -0.049", "O 1.387 2.617 0.999", "O 1.803 1.704 -1.401", "O 1.259 -0.034 0.605", "Si 0.305 -1.130 1.378", "O 0.693 -2.652 1.010", "O 0.472 -0.984 2.991", "O -1.228 -0.763 0.904", "F -0.739 -1.402 -2.787", "O 0.288 -3.381 -1.494", "O 0.434 1.749 3.454", "O 1.103 0.257 -3.495", "H -1.813 -0.709 -2.014", "H -3.002 1.566 1.518", "H 1.095 2.455 1.927", "H 1.548 1.174 -2.214", "H 0.558 -2.949 0.060", "H 0.455 -0.052 3.315", "H 1.117 -3.605 -1.943", "H -0.096 -2.614 -2.012", "H -0.472 2.063 3.612", "H 0.939 2.046 4.228", "H 0.376 -0.382 -3.237", "H 0.723 0.808 -4.196"], "saddle 1": ["O 2.050 -0.485 2.287", "Si 0.857 0.405 1.649", "O 0.641 1.682 2.644", "O -0.545 -0.445 1.524", "Si -1.768 -0.477 0.425", "O -2.370 -1.970 0.238", "O -2.999 0.464 0.941", "O -1.135 0.097 -0.970", "Si 0.329 0.814 -1.255", "O 0.976 0.796 -2.767", "O -0.134 2.453 -1.258", "O 1.218 0.904 0.133", "F 1.046 -1.188 -1.311", "O 2.869 -2.111 0.322", "O -0.533 -3.276 -1.217", "O -1.455 2.814 1.141", "H 2.449 -1.140 1.649", "H -0.086 2.266 2.332", "H -1.781 -2.572 -0.296", "H -2.706 1.390 1.098", "H 1.321 -0.078 -3.007", "H -0.618 2.751 -2.042", "H 3.750 -1.884 -0.012", "H 2.232 -1.767 -0.361", "H -0.834 -3.494 -2.112", "H 0.084 -2.504 -1.328", "H -1.036 2.863 0.245", "H -1.824 3.693 1.311"], "intermediate 1": ["O 0.906 1.446 -2.370", "Si -0.230 1.471 -1.194", "O -1.056 2.852 -1.510", "O -1.235 0.170 -1.333", "Si -1.506 -1.045 -0.254", "O -3.005 -0.915 0.382", "O -1.447 -2.489 -0.997", "O -0.365 -0.921 0.898", "Si 0.613 0.261 1.567", "O -0.136 1.347 2.628", "O 2.262 0.187 1.181", "O 0.392 1.420 0.284", "F 0.939 -0.781 2.929", "O 1.044 -2.803 -1.998", "O 2.548 -0.544 -1.435", "O -2.807 1.449 1.786", "H 1.604 0.766 -2.205", "H -1.827 3.050 -0.960", "H -3.101 -0.089 0.919", "H -0.558 -2.691 -1.395", "H -0.144 1.026 3.542", "H 2.757 -0.395 1.776", "H 1.596 -2.015 -1.770", "H 1.505 -3.556 -1.598", "H 3.477 -0.614 -1.699", "H 2.555 -0.294 -0.474", "H -1.877 1.500 2.111", "H -2.905 2.208 1.191"], "saddle 2": ["O 2.817 -0.500 1.097", "Si 1.528 -0.069 1.987", "O 2.098 0.008 3.516", "O 0.305 -1.147 1.887", "Si -1.093 -1.146 0.996", "O -1.107 -2.464 0.010", "O -2.256 -1.424 2.135", "O -1.215 0.233 0.205", "Si -0.048 2.192 0.492", "O 0.290 2.052 -1.111", "O -1.542 2.635 1.021", "O 0.942 1.372 1.502", "F 0.642 3.677 0.699", "O -1.398 0.266 -2.348", "O 0.270 -1.854 -2.307", "O 2.265 -0.069 -1.490", "H 2.693 -0.391 0.112", "H 1.464 0.131 4.238", "H -0.602 -2.374 -0.832", "H -3.168 -1.516 1.825", "H -0.303 1.496 -1.666", "H -2.135 1.866 0.976", "H -1.510 0.172 -1.344", "H -2.266 0.483 -2.716", "H -0.383 -1.160 -2.569", "H 0.356 -2.450 -3.066", "H 1.719 0.741 -1.439", "H 1.638 -0.759 -1.809"], "the products' complex": ["O 2.884 -2.240 0.590", "Si 1.659 -1.175 0.756", "O 1.043 -1.303 2.260", "O 0.568 -1.587 -0.374", "Si -0.857 -1.372 -1.147", "O -0.803 -2.113 -2.606", "O -2.068 -2.126 -0.373", "O -1.116 0.228 -1.349", "Si 1.519 1.828 0.159", "O -0.050 1.815 0.371", "O 2.039 2.352 -1.300", "O 2.180 0.348 0.476", "F 2.278 2.817 1.196", "O 0.415 1.473 -3.306", "O -3.037 -0.931 1.806", "O -0.892 0.574 2.499", "H 3.644 -2.176 1.187", "H 0.335 -0.646 2.492", "H -0.095 -1.865 -3.219", "H -2.454 -1.689 0.437", "H -0.755 0.876 -0.641", "H 1.490 2.084 -2.081", "H -0.252 1.021 -2.740", "H -0.073 2.178 -3.760", "H -3.777 -0.345 1.586", "H -2.307 -0.328 2.102", "H -0.917 1.163 3.268", "H -0.602 1.140 1.710"]}, "run_times": ["search by a learned potential (OrbMol-v2) plus a model of solvation (28 atoms): 909 s on 32 vCPUs (AMD EPYC).", "convergence of saddles, with the descents to their ends, by B3LYP-D4 in C-PCM water, in PySCF, 2 runs (28 atoms): 765 to 847 s each on 16 vCPUs (AMD EPYC, Intel Xeon).", "relaxation of the lowest candidates by B3LYP-D4 in C-PCM water, in PySCF, 3 runs (28 atoms): 583 to 787 s each on 16 vCPUs (AMD EPYC, Intel Xeon).", "vibrations by B3LYP-D4 in C-PCM water, in PySCF, 5 runs (28 atoms): 672 to 1,120 s each on 32 vCPUs (AMD EPYC).", "search by a learned potential (OrbMol-v2) plus a model of solvation, 3 runs (10 to 20 atoms): 170 to 316 s each on 16 vCPUs (AMD EPYC, Intel Xeon).", "relaxation of the lowest candidates by B3LYP-D4 in C-PCM water, in PySCF, 2 runs (18 to 20 atoms): 307 to 532 s each on 8 vCPUs (AMD EPYC).", "vibrations by B3LYP-D4 in C-PCM water, in PySCF, 2 runs (18 to 20 atoms): 347 to 514 s each on 16 vCPUs (AMD EPYC).", "relaxation of the lowest candidates by B3LYP-D4 in C-PCM water, in PySCF, 2 runs (2 to 10 atoms): 12 to 149 s each on 4 vCPUs (AMD EPYC, Intel Xeon).", "vibrations by B3LYP-D4 in C-PCM water, in PySCF, 2 runs (2 to 10 atoms): 7 to 75 s each on 4 vCPUs (AMD EPYC, Intel Xeon).", "search by a learned potential (OrbMol-v2) plus a model of solvation (2 atoms): 11 s on 4 vCPUs (AMD EPYC).", "def2-TZVPD single points in PySCF, in four functionals in SMD water, and in ωB97M-V also in C-PCM and a vacuum, 5 runs (28 atoms): 729 to 1,155 s each on 8 vCPUs (AMD EPYC, Intel Xeon).", "def2-TZVPD single points in PySCF, in four functionals in SMD water, and in ωB97M-V also in C-PCM and a vacuum, 4 runs (2 to 20 atoms): 11 to 915 s each on 4 vCPUs (AMD EPYC, Intel Xeon)."]}